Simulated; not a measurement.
{"formula": "MoAs2O7", "space_group": "P2_1/c", "property": "relaxed structure and formation energy", "method": {"name": "r²SCAN+U+rVV10 (U = 2.7 eV on Mo)", "program": "dft", "known_error": "On oxides and halides with a U in our tests, it missed measured formation enthalpies by 0.03 eV per atom and volumes by 2% on average. Its competing phases and elements may have used any of our builds. Put on one zero, their energies agreed within 0.13 meV per atom in nine of ten, but about one magnetic run in fifty ended in another state."}, "notes": ["The hull is built from a list of measured and predicted phases of these elements, in the same method. Most of those were relaxed by a learned potential and then loosely by DFT, which in a few left the potential's cell as it was.", "The energies of the metals with a U, and of O₂, F₂ and Cl₂, each have a shift that is fitted to measured formation enthalpies.", "A label such as As1 counts that element's sites, in the structure's order.", "The formation energy is relative to Mo's fitted energy, grey As and O₂'s fitted energy.", "In our tests on oxides, the gap in r²SCAN with a U missed measured ones by 0.5 eV on average, and was about as often too wide as too narrow."], "structure": {"cell": {"a": 7.682, "b": 4.54, "c": 16.697, "beta": 107.09}, "sites": [["Mo", "4e", 0.0652, -0.0001, 0.4007], ["As", "4e", 0.2347, 0.5397, 0.5582], ["As", "4e", 0.3974, 0.5544, 0.2864], ["O", "4e", 0.016, 0.2194, 0.6835], ["O", "4e", 0.0988, 0.2414, 0.525], ["O", "4e", 0.1585, 0.7469, 0.6254], ["O", "4e", 0.2164, 0.2263, 0.3763], ["O", "4e", 0.2516, 0.745, 0.4766], ["O", "4e", 0.4423, 0.1829, 0.2666], ["O", "4e", 0.4446, 0.0915, 0.106]], "relaxed_in": "r²SCAN+U+rVV10 (U = 2.7 eV on Mo)", "before_relaxation": {"source": "a measured one from the Crystallography Open Database", "space_group": "P2_1/c", "cell": {"a": 7.788, "b": 4.55, "c": 16.649, "beta": 107.35}, "sites": [["Mo", "4e", 0.0608, 0.0005, 0.4009], ["As", "4e", 0.2325, 0.5394, 0.5576], ["As", "4e", 0.4037, 0.5757, 0.2881], ["O", "4e", 0.0199, 0.216, 0.6837], ["O", "4e", 0.0986, 0.2398, 0.5252], ["O", "4e", 0.1591, 0.7418, 0.626], ["O", "4e", 0.2087, 0.22, 0.3749], ["O", "4e", 0.2471, 0.74, 0.4755], ["O", "4e", 0.4389, 0.207, 0.2631], ["O", "4e", 0.4404, 0.087, 0.1051]]}}, "values": {"formation_energy_eV_per_atom": -1.538, "energy_above_hull_meV_per_atom": 30, "band_gap_eV": 2.97, "gap_is_direct": false, "least_direct_gap_eV": 3.18, "density_g_per_cm3": 4.27, "volume_Å3_per_atom": 13.92, "magnetic_order": "none", "dimensions_of_bonding": 2, "is_polar": false, "nearest_neighbours_Å": {"As–O": 1.68, "Mo–O": 1.68}, "neighbours": {"Mo": "6 O (2 at 1.68 to 1.69, 2 at 1.98 to 2.01 and 2 at 2.29 Å, the nearest two 106° apart) [MoO₆ octahedron, uneven bonds, angles 71 to 106°]", "As1": "4 O (1 at 1.68, 1 at 1.69 and 2 at 1.70 Å) [AsO₄ tetrahedron]", "As2": "3 O (1 at 1.77, 1 at 1.81 and 1 at 1.86 Å) [AsO₃ trigonal pyramid]", "O1 and O4": "1 Mo at 1.68 to 1.69 Å", "O2": "1 As at 1.70 Å and 2 Mo at 2.29 Å", "O3 and O5": "1 As at 1.69 to 1.70 Å and 1 Mo at 1.98 to 2.01 Å (As–O–Mo 128 to 129°)", "O6 and O7": "2 As at 1.68 to 1.86 Å (127 to 134° apart)"}, "shortest_distances_of_other_pairs_Å": {"Mo–Mo": 3.74}, "lowest_mixture_of_other_formulas": [{"formula": "MoO(AsO4)", "space_group": "P4/n", "share_of_atoms": 0.7, "formation_energy_eV_per_atom": -1.674, "structure_is_by_analogy": true}, {"formula": "AsO2", "space_group": "Pnma", "share_of_atoms": 0.3, "formation_energy_eV_per_atom": -1.319, "structure_is_from": "the Materials Project"}], "energy_above_that_mixture_meV_per_atom": 30}, "measured": ["Measured at 293 K: a = 7.788 Å, b = 4.550 Å, c = 16.649 Å and β = 107.35° (Hums et al., Acta Crystallographica C, 1993; COD 2001930). The relaxed volume is 1.2% smaller. In the measured cell, the relaxed fractional coordinates put every atom within 0.13 Å of its measured place.", "Measured: volume 14.08 Å³/atom (293 K, diffraction)."], "notes_on_the_results": {"notes": ["DFT reaches this structure both by itself and after a learned potential has taken the relaxation's first steps. No distortion of lower symmetry was looked for, except any that an order of spins or orbitals brings, so the crystal may be unstable against one.", "Through its 6 O, Mo shares an edge with 1 Mo, and corners with 4 As. Through its 4 O, As1 shares corners with 4 Mo and 1 As (As–O–As 134°). Through its 3 O, As2 shares corners with 3 As (As–O–As 127 to 134°).", "The strongest bonds, judged by their lengths, form layers, and the shortest contact between those is As–O at 2.76 Å.", "An estimate puts this formula's other structure higher. It rests on a stored DFT result in the DFT code's r²SCAN+U, shifted by a fit to the scale of the DFT code's r²SCAN+U+rVV10. Only the shift depends on a structure that a learned potential relaxed.", "The relaxed crystal is itself among the listed phases, one from the Materials Project, and the Materials Project or the COD lists a sample in its space group.", "No moments survive from a start with parallel spins.", "Occupations of the d shells' natural orbitals, out of 1 for each spin, with U = 2.7 eV on Mo: Mo, 0.43, 0.42, 0.39, 0.36 × 2 in both spins.", "The band gap is indirect, from the zone-boundary point k = (0.5, 0, 0) to the zone-boundary point k = (0.5, 0.5, −0.5). The least direct gap lies at the zone-boundary point k = (0.5, 0, 0). Here k is in the reciprocal axes of the conventional cell."]}, "run_times": {"relaxation_and_ground_state": ["The learned potential PET-MAD, first guess at the structure, which DFT may not use (40 atoms): 25 s on 4 vCPUs (AMD EPYC).", "r²SCAN+U+rVV10 single point, 2 runs (40 atoms, 18 k-points, spin-polarised): 41 to 63 s each on 4 vCPUs (Intel Xeon).", "r²SCAN+U+rVV10 relaxation, 2 runs (40 atoms): 31 s (15 k-points, 9 steps) and 61 s (18 k-points, 10 steps) on 4 vCPUs.", "r²SCAN+U+rVV10 relaxation (40 atoms, 70 k-points, 2 steps): 3 s on one H100 GPU.", "r²SCAN+U+rVV10 single point with band energies (40 atoms, 70 k-points, bands at 53 k-points): 4 s on one H100 GPU.", "r²SCAN+U+rVV10 single point with band energies (40 atoms, 70 k-points, bands at 33 k-points): 51 s on 16 vCPUs (AMD EPYC).", "Together these used 28 vCPU-minutes and 7 s of an H100."]}}